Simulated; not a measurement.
{"series": "The resistance of grain boundaries in RuAl (CsCl type): the misorientation of the (114) twin, on other planes through [1-10]", "what_changes": "the plane's inclination to (114). A member keeps its usual name, which may be another description of the same boundary.", "about": "These values are gathered from the members' own records, and the series may have further members that aren't given here. A pair of members is compared in the methods that have both. The methods disagree on it if two put it in opposite orders, each by more than any stated margin, and it's otherwise too close to tell if one is within that margin. Signs are counted likewise. A percentage is null where the mean size is within the margin. Agreement between methods doesn't show that they're right.", "quantities": [{"quantity": "the specific resistance at 300 K, in fΩ m²", "methods_and_checks": [{"for": ["Σ9 (114)[1-10] symmetric tilt boundary, at 0.0°", "Σ9 (111)/(-1-15)[1-10] asymmetric tilt boundary, at 35.3°", "Σ9 (221)[1-10] symmetric tilt boundary, at 90°"], "about": "Landauer transmission from plane-wave DFT, in r²SCAN, PBEsol and LAK (the meta-GGA of Lebeda, Aschebrock and Kümmel), across one flat, ordered boundary that r²SCAN relaxed from potentials' proposals. The resistance leaves out the perfect crystals' ballistic one. We found no usable measurement of the resistance of a boundary or fault in such a compound. On elemental metals' clean boundaries this method missed its lab check, as in earlier studies, since real polycrystals resisted up to several times as much."}, {"for": ["Σ9 (552)/(-1-12)[1-10] asymmetric tilt boundary, at 54.7°"], "about": "Landauer transmission from plane-wave DFT, in r²SCAN, PBEsol and LDA, across one flat, ordered boundary that r²SCAN relaxed from potentials' proposals. The resistance leaves out the perfect crystals' ballistic one. We found no usable measurement of the resistance of a boundary or fault in such a compound. On elemental metals' clean boundaries this method missed its lab check, as in earlier studies, since real polycrystals resisted up to several times as much."}], "members": [{"member": "Σ9 (114)[1-10] symmetric tilt boundary, at 0.0°", "r²SCAN": 0.806, "PBEsol": 0.77, "LAK": 0.843}, {"member": "Σ9 (111)/(-1-15)[1-10] asymmetric tilt boundary, at 35.3°", "note": "In the transmission's longer slab r²SCAN leaves a force of 0.17 eV/Å on a relaxed atom.", "r²SCAN": 1.39, "PBEsol": 1.3, "LAK": 1.51}, {"member": "Σ9 (552)/(-1-12)[1-10] asymmetric tilt boundary, at 54.7°", "note": "In PBEsol and LDA: the program warned of lost moment.", "r²SCAN": 1.44, "PBEsol": 1.27, "LDA": 1.26}, {"member": "Σ9 (221)[1-10] symmetric tilt boundary, at 90°", "r²SCAN": 0.839, "PBEsol": 0.809, "LAK": 0.889}], "agreement": {"margin": 0.02, "all methods": {"on_each_member's_sign": {"agree": 4, "disagree": 0}, "on_each_pair's_order": {"agree": 5, "disagree": 1}}, "PBEsol against r²SCAN": {"on_each_member's_sign": {"agree": 4, "disagree": 0}, "on_each_pair's_order": {"agree": 5, "disagree": 1}, "mean_difference": -0.0815, "mean_absolute_difference_as_percent_of_the_mean_size": 7.3, "mean_absolute_difference_in_changes_between_members_as_percent_of_their_mean_size": 19.3}, "LAK against r²SCAN": {"on_each_member's_sign": {"agree": 3, "disagree": 0}, "on_each_pair's_order": {"agree": 3, "disagree": 0}, "mean_difference": 0.069, "mean_absolute_difference_as_percent_of_the_mean_size": 6.8, "mean_absolute_difference_in_changes_between_members_as_percent_of_their_mean_size": 14.2}}}]}